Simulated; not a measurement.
{"formula": "Mg9In2Ga", "space_group": "P4/mmm", "property": "relaxed structure and formation energy", "method": {"name": "r²SCAN", "program": "dft", "known_error": "On alloys and other crystals with few anions or none in our tests, it missed measured formation enthalpies by 0.05 eV per atom and volumes by 1.5% on average. Its competing phases and elements may have used any of our builds. Put on one zero, their energies agreed within 0.13 meV per atom in nine of ten, but about one magnetic run in fifty ended in another state."}, "notes": ["A learned potential took the relaxation's first steps, and DFT finished it. No distortion of lower symmetry was looked for, except any that an order of spins or orbitals brings, so the crystal may be unstable against one.", "The hull is built from a list of measured and predicted phases of these elements, in the same method. Most of those were relaxed by a learned potential and then loosely by DFT, which in a few left the potential's cell as it was.", "The states at the Fermi level are averaged over about 0.1 eV.", "A label such as Mg1 counts that element's sites, in the structure's order.", "The formation energy is relative to hcp Mg, tetragonal In and α-Ga.", "Our list of phases has no other structure of this formula, so none was compared."], "values": {"formation_energy_eV_per_atom": -0.098, "energy_above_hull_meV_per_atom": 17, "cohesive_energy_eV_per_atom": 2.02, "band_gap_eV": 0.0, "states_at_fermi_level_per_eV_per_atom": 0.4, "unenhanced_sommerfeld_coefficient_mJ_per_K2_per_mol_of_atoms": 0.94, "density_g_per_cm3": 3.34, "volume_Å3_per_atom": 21.5, "magnetic_order": "none", "dimensions_of_bonding": 3, "is_polar": false, "nearest_neighbours_Å": {"Mg–Ga": 3.05, "Mg–Mg": 3.05, "Mg–In": 3.12}, "neighbours": {"Mg1": "8 Mg at 3.05 Å and 4 Ga at 3.12 Å [cuboctahedron]", "Mg2": "8 Mg (4 at 3.12 and 4 at 3.16 Å) and 4 In at 3.15 Å [cuboctahedron]", "Mg3": "4 In at 3.12 Å and 8 Mg at 3.16 Å [cuboctahedron]", "Mg4": "8 Mg (2 at 3.05, 4 at 3.12 and 2 at 3.16 Å), 2 Ga at 3.05 Å and 2 In at 3.16 Å [cuboctahedron]", "In": "12 Mg (4 at 3.12, 4 at 3.15 and 4 at 3.16 Å) [cuboctahedron]", "Ga": "12 Mg (8 at 3.05 and 4 at 3.12 Å) [cuboctahedron]"}, "lowest_mixture_of_other_formulas": [{"formula": "Mg3In", "space_group": "Pm-3m", "share_of_atoms": 0.667, "formation_energy_eV_per_atom": -0.111, "structure_is_from": "the Materials Project"}, {"formula": "Mg5Ga2", "space_group": "Ibam", "share_of_atoms": 0.292, "formation_energy_eV_per_atom": -0.142, "structure_is_from": "the Materials Project"}, {"formula": "Mg", "share_of_atoms": 0.042}], "energy_above_that_mixture_meV_per_atom": 17}, "structure": {"cell": {"a": 4.415, "c": 13.232}, "sites": [["Mg", "1a", 0, 0, 0], ["Mg", "2e", 0, 0.5, 0.5], ["Mg", "2g", 0, 0, 0.3296], ["Mg", "4i", 0, 0.5, 0.1588], ["In", "2h", 0.5, 0.5, 0.33], ["Ga", "1c", 0.5, 0.5, 0]], "relaxed_in": "r²SCAN", "before_relaxation": {"source": "a calculated one from the Alexandria database", "space_group": "P4/mmm", "cell": {"a": 4.452, "c": 13.292}, "sites": [["Mg", "1a", 0, 0, 0], ["Mg", "2e", 0, 0.5, 0.5], ["Mg", "2g", 0, 0, 0.3291], ["Mg", "4i", 0, 0.5, 0.1583], ["In", "2h", 0.5, 0.5, 0.3295], ["Ga", "1c", 0.5, 0.5, 0]]}}, "notes_on_the_results": {"notes": ["The relaxed crystal is itself among the listed phases, one from Alexandria.", "No moments survive from a start with parallel spins."]}, "run_times": {"relaxation_and_ground_state": ["The learned potential PET-MAD, first guess at the structure, which DFT may not use (12 atoms): 16 s on 4 vCPUs (AMD EPYC).", "r²SCAN single point, 4 runs (12 atoms): from 7 s (128 k-points, light settings) to 19 s (384 k-points) on 4 vCPUs (AMD EPYC), summing to 57 s.", "r²SCAN relaxation, 2 runs (12 atoms): 11 s (384 k-points, 4 steps) and 14 s (144 k-points, 9 steps) on 16 vCPUs (AMD EPYC).", "r²SCAN single point with band energies (12 atoms, 243 k-points, bands at 111 k-points): 11 s on 16 vCPUs (AMD EPYC).", "Together these used 14 vCPU-minutes."]}}